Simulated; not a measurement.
{"formula": "SrNiPuO6", "space_group": "C2/c", "property": "relaxed structure and formation energy", "method": {"name": "r²SCAN+U (U = 2.4 eV on Ni and 1 eV on Pu)", "program": "dft", "known_error": "On 18 oxides and halides of Np and Pu in our tests, each left out of the fit of its elements' energies, it missed measured formation enthalpies by 0.04 eV per atom on average, but, partly against estimated enthalpies, it put some halides 0.05 to 0.27 too low."}, "notes": ["A learned potential took the relaxation's first steps, and DFT finished it. No distortion of lower symmetry was looked for, except any that an order of spins or orbitals brings, so the crystal may be unstable against one.", "The values with spin–orbit coupling rest on a further run, with no atom moved and the spins started along c. All the others leave it out.", "The hull is built from a list of measured and predicted phases of these elements, in the same method. Most of those were relaxed by a learned potential and then loosely by DFT, which in a few left the potential's cell as it was.", "The energies of the metals with a U, and of O₂, F₂ and Cl₂, each have a shift that is fitted to measured formation enthalpies.", "The density takes Pu's mass number as 244.", "A label such as O1 counts that element's sites, in the structure's order.", "The formation energy is relative to fcc Sr (ferromagnetic in r²SCAN, unlike the real metal; the moments lower that metal by about 8 meV per Sr atom), Ni's fitted energy, Pu's fitted energy and O₂'s fitted energy.", "Our list of phases has no other structure of this formula, so none was compared.", "The moments on plutonium are the spins alone, without the orbital moment, which opposes the spin and is usually as large or larger. The real moments on plutonium, and their order, may be quite different, or they may vanish.", "Plutonium has no stable isotope, so this crystal is radioactive.", "Its gap is called direct or indirect in the zone of the magnetic cell, which is 4 times as large as the crystal's primitive cell and folds its bands.", "The formation energy isn't corrected for spin–orbit coupling.", "In our tests on oxides, the gap in r²SCAN with a U missed measured ones by 0.5 eV on average, and was about as often too wide as too narrow.", "With spin–orbit coupling a gap in r²SCAN+U is usually too narrow, so it needn't be nearer the real one than the gap without.", "r²SCAN+U can choose the wrong magnetic order, or give one to a crystal that really has none.", "With a U, an order of the d orbitals can distort a crystal far more than it really does."], "caution": "Some of these results are doubtful; see the notes after them.", "structure": {"cell": {"a": 5.316, "b": 8.787, "c": 10.967, "beta": 92.02}, "sites": [["Sr", "4a", 0, 0, 0], ["Ni", "4e", 0, 0.3232, 0.25], ["Pu", "4e", 0, 0.6591, 0.25], ["O", "8f", 0.128, 0.4839, 0.351], ["O", "8f", 0.1697, 0.1929, 0.855], ["O", "8f", 0.1726, 0.1762, 0.3455]], "relaxed_in": "r²SCAN+U (U = 2.4 eV on Ni and 1 eV on Pu)", "before_relaxation": {"source": "a calculated one from the Alexandria database", "space_group": "P-31c", "cell": {"a": 5.332, "c": 10.906}, "sites": [["Sr", "2b", 0, 0, 0], ["Ni", "2c", "1/3", "2/3", 0.25], ["Pu", "2d", "2/3", "1/3", 0.25], ["O", "12i", 0.0128, 0.3763, 0.6471]]}}, "values": {"formation_energy_eV_per_atom": -2.147, "energy_above_hull_meV_per_atom": 124, "band_gap_eV": 1.11, "gap_is_direct": false, "least_direct_gap_eV": 1.13, "density_g_per_cm3": 6.31, "volume_Å3_per_atom": 14.22, "magnetic_order": "antiferromagnetic", "kind_of_order_is_decided_in_this_method": true, "net_moment_μB_per_formula_unit": 0.0, "band_gap_with_spin_orbit_eV": 0.99, "dimensions_of_bonding": 3, "is_polar": false, "nearest_neighbours_Å": {"Ni–O": 1.88, "Pu–O": 1.94, "Sr–O": 2.49}, "neighbours": {"Sr": "6 O (2 at 2.49, 2 at 2.51 and 2 at 2.52 Å) [SrO₆ octahedron, angles 81 to 99°]", "Ni": "6 O (2 at 1.88, 2 at 1.91 and 2 at 2.14 Å) [NiO₆ octahedron, uneven bonds, angles 82 to 95°]", "Pu": "6 O (2 at 1.94, 2 at 2.00 and 2 at 2.07 Å) [PuO₆ octahedron, angles 79 to 96°]", "O1": "1 Ni at 1.91 Å, 1 Pu at 2.00 Å and 1 Sr at 2.52 Å", "O2": "1 Pu at 1.94 Å, 1 Ni at 2.14 Å and 1 Sr at 2.51 Å", "O3": "1 Ni at 1.88 Å, 1 Pu at 2.07 Å and 1 Sr at 2.49 Å"}, "shortest_distances_of_other_pairs_Å": {"Ni–Pu": 2.95, "Sr–Ni": 3.95}, "lowest_mixture_of_other_formulas": [{"formula": "SrPuO4", "space_group": "Pbcm", "share_of_atoms": 0.667, "formation_energy_eV_per_atom": -2.991, "structure_is_by_analogy": true}, {"formula": "Ni7O8", "space_group": "Fm-3m", "share_of_atoms": 0.238, "formation_energy_eV_per_atom": -1.166, "structure_is_from": "our own calculations"}, {"formula": "O2", "share_of_atoms": 0.095}], "energy_above_that_mixture_meV_per_atom": 124}, "notes_on_the_results": {"notes": ["The crystal's relaxation began in space group P-31c with 18 atoms in the primitive cell, and didn't keep that symmetry.", "Through its 6 O, Sr shares corners with 6 Ni and 6 Pu. Through its 6 O, Ni shares edges with 3 Pu, and corners with 6 Sr. Through its 6 O, Pu shares edges with 3 Ni, and corners with 6 Sr.", "Against the structure on which the magnetic orders were first compared, the lowest one's relaxation strains the crystal by up to 3.4% and shifts atoms by up to 0.14 Å.", "Occupations of the d and f shells' natural orbitals, out of 1 for each spin, with U = 2.4 eV on Ni and 1 eV on Pu: Ni, majority 1.00, 0.99 × 3, 0.61 and minority 0.99 × 3, 0.37, 0.23; Pu, majority 0.99, 0.54, 0.53, 0.49, 0.23, 0.22, 0.21 and minority 0.39, 0.38, 0.31, 0.20, 0.19, 0.17, 0.01. These 5f orbitals are found without spin–orbit coupling, which would mix them, so the real states are combinations of them.", "The electrons with a U may settle in several states, and this is the lowest that a search found in this cell. The orbitals with a U have less symmetry than the starting structure, and the atoms were free to follow.", "Its band edges weren't searched for again with spin–orbit coupling, so its gap with that may be too wide."]}, "run_times": {"relaxation_and_ground_state": ["The learned potential PET-OMat, first guess at the structure, which DFT may not use (18 atoms): 13 s on 4 vCPUs (AMD EPYC).", "r²SCAN+U single point, 16 runs (18 atoms): from 35 s (147 k-points, light settings) to 3.9 min (48 k-points, spin-polarised) on 4 vCPUs (Intel Xeon), summing to 29 min.", "r²SCAN+U single point, 60 runs (spin-polarised): from 11 s (18 atoms, 144 k-points, light settings) to 11 min (72 atoms, 36 k-points, light settings) on 16 vCPUs, summing to 86 min.", "r²SCAN+U search for the lowest filling of the orbitals, 3 runs (18 atoms, 12 k-points, spin-polarised, light settings): 58 s to 3.7 min each on 4 vCPUs (Intel Xeon), summing to 5.8 min.", "r²SCAN+U search for the lowest filling of the orbitals (72 atoms, 4 k-points, spin-polarised, light settings): 95 s on 16 vCPUs (Intel Xeon).", "r²SCAN+U relaxation, 15 runs: from 54 s (18 atoms, 160 k-points, spin-polarised, 2 steps) to 81 min (72 atoms, 48 k-points, spin-polarised, 5 steps) on 16 vCPUs, summing to 4.9 h.", "r²SCAN+U single point with band energies, 3 runs (72 atoms, spin-polarised): from 5.5 min (8 k-points, bands at 14 k-points) to 17 min (48 k-points, bands at 56 k-points) on 16 vCPUs, summing to 38 min.", "r²SCAN+U+SOC single point with band energies (72 atoms, 8 k-points, bands at 14 k-points): 34 min on 32 vCPUs (Intel Xeon).", "Together these used 132 vCPU-hours."]}}